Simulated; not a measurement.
{"formula": "Y5Co2Au2", "space_group": "P-1", "property": "relaxed structure and formation energy", "method": {"name": "r²SCAN", "program": "our DFT code", "known_error": "On magnetic metals in our tests, it missed measured formation enthalpies by 0.08 eV per atom and volumes by 2% on average. Its competing phases and elements may have used any of our builds. Put on one zero, their energies agreed within 0.13 meV per atom in nine of ten, but about one magnetic run in fifty ended in another state."}, "notes": ["A learned potential took the relaxation's first steps, and DFT finished it. No distortion of lower symmetry was looked for, except any that an order of spins or orbitals brings, so the crystal may be unstable against one.", "The values with spin–orbit coupling rest on a further run, with no atom moved and the spins started along c. All the others leave it out. In our tests on six compounds, our DFT code and VASP differed by 0.01 eV per atom on average in the coupling's effect on the formation energy.", "The hull is built from a list of measured and predicted phases of these elements, in the same method. Most of those were relaxed by a learned potential and then loosely by DFT, which in a few left the potential's cell as it was.", "In our tests the cohesive energies of 22 transition metals missed by 0.4 eV per atom on average, and a compound carries its elements' errors in proportion.", "The states at the Fermi level are averaged over about 0.1 eV.", "A label such as Y1 counts that element's sites, in the structure's order.", "The formation energy is relative to hcp Y (ferromagnetic in r²SCAN, unlike the real metal; the moments lower that metal by about 40 meV per Y atom), ferromagnetic fcc Co (lower in r²SCAN than its usual form) and fcc Au.", "Our list of phases has no other structure of this formula, so none was compared.", "r²SCAN puts the magnetic metals Cr, Fe and Co too low in energy beside many of their compounds, so one that has been made can seem unstable, most of all where that element is among its competing phases. In our tests, the formation energies of CoSb, Co₂P, Zr₂Co, HfCo₂, FeGe, FeSi and Cr₃Si lay about 0.1 to 0.2 eV per atom above measured ones, but those of Pt's alloys with Cr or Fe (CrPt₃, FePt, FePt₃ and Fe₃Pt) lay about as far below.", "r²SCAN can give a metal moments that are too large, or that the real one lacks, and can choose the wrong order."], "caution": "Some of these results are doubtful; see the notes after them.", "structure": {"cell": {"a": 7.215, "b": 7.311, "c": 8.527, "alpha": 89.75, "beta": 67.98, "gamma": 89.09}, "sites": [["Y", "1a", 0, 0, 0], ["Y", "1e", 0.5, 0.5, 0], ["Y", "2i", 0.0547, 0.6782, 0.2803], ["Y", "2i", 0.2141, 0.1818, 0.253], ["Y", "2i", 0.2862, 0.677, 0.7483], ["Y", "2i", 0.4421, 0.1754, 0.7204], ["Co", "2i", 0.1068, 0.3927, 0.9978], ["Co", "2i", 0.3959, 0.8936, 0.9962], ["Au", "2i", 0.1793, 0.9815, 0.5702], ["Au", "2i", 0.3177, 0.4874, 0.4286]], "relaxed_in": "r²SCAN", "before_relaxation": {"source": "a calculated one from the Alexandria database", "space_group": "Cmce", "cell": {"a": 15.751, "b": 7.247, "c": 7.334}, "sites": [["Y", "4a", 0, 0, 0], ["Y", "16g", 0.1293, 0.1781, 0.3216], ["Co", "8f", 0, 0.1084, 0.6098], ["Au", "8d", 0.2134, 0, 0]]}}, "values": {"formation_energy_eV_per_atom": -0.424, "energy_above_hull_meV_per_atom": 94, "cohesive_energy_eV_per_atom": 4.52, "band_gap_eV": 0.0, "states_at_fermi_level_per_eV_per_atom": 0.8, "unenhanced_sommerfeld_coefficient_mJ_per_K2_per_mol_of_atoms": 1.89, "density_g_per_cm3": 7.62, "volume_Å3_per_atom": 23.16, "magnetic_order": "antiferromagnetic", "kind_of_order_is_decided_in_this_method": true, "net_moment_μB_per_formula_unit": 0.0, "formation_energy_with_spin_orbit_eV_per_atom": -0.441, "band_gap_with_spin_orbit_eV": 0.0, "states_at_fermi_level_with_spin_orbit_per_eV_per_atom": 0.76, "dimensions_of_bonding": 3, "is_polar": false, "nearest_neighbours_Å": {"Co–Co": 2.17, "Y–Co": 2.87, "Y–Au": 2.93}, "neighbours": {"Y1 and Y2": "4 Co at 2.94 to 2.98 Å, 8 Y at 3.32 to 3.51 Å and 2 Au at 3.39 to 3.40 Å", "Y3 and Y6": "4 Au (3 at 2.97 to 3.15 and 1 at 3.69 to 3.71 Å), 3 Co at 3.05 to 3.17 Å and 8 Y at 3.44 to 3.89 Å", "Y4 and Y5": "3 Co at 2.87 to 2.99 Å, 3 Au at 2.93 to 3.00 Å and 8 Y at 3.32 to 3.89 Å", "Co1 and Co2": "1 Co at 2.17 to 2.20 Å and 8 Y at 2.87 to 3.17 Å", "Au1 and Au2": "8 Y at 2.93 to 3.71 Å and 1 Au at 3.24 to 3.29 Å"}, "lowest_mixture_of_other_formulas": [{"formula": "Y2Au", "space_group": "Pnma", "share_of_atoms": 0.667, "formation_energy_eV_per_atom": -0.709, "structure_is_from": "the Materials Project"}, {"formula": "Y3Co8", "space_group": "Im-3m", "share_of_atoms": 0.244, "formation_energy_eV_per_atom": -0.14, "structure_is_by_analogy": true}, {"formula": "YCo", "space_group": "R-3m", "share_of_atoms": 0.089, "formation_energy_eV_per_atom": -0.116, "structure_is_from": "the Materials Project"}], "energy_above_that_mixture_meV_per_atom": 94}, "notes_on_the_results": {"notes": ["The crystal's relaxation began in space group Cmce with 18 atoms in the primitive cell, and didn't keep that symmetry.", "Against the structure on which the magnetic orders were first compared, the lowest one's relaxation strains the crystal by up to 3.1% and shifts atoms by up to 0.29 Å."]}, "run_times": {"relaxation_and_ground_state": ["The learned potential PET-OMat, first guess at the structure, which DFT may not use (18 atoms): 11 s on 4 vCPUs (AMD EPYC).", "Our DFT code, r²SCAN single point, 2 runs (18 atoms): 32 s (90 k-points, light settings) and 58 s (36 k-points, spin-polarised) on 4 vCPUs (Intel Xeon).", "Our DFT code, r²SCAN single point, 17 runs (spin-polarised): from 11 s (18 atoms, 96 k-points, light settings) to 9.5 min (36 atoms, 150 k-points) on 16 vCPUs, summing to 19 min.", "Our DFT code, r²SCAN relaxation, 3 runs (spin-polarised): from 33 s (18 atoms, 90 k-points, 6 steps) to 5.8 min (36 atoms, 60 k-points, 8 steps) on 16 vCPUs, summing to 7.8 min.", "Our DFT code, r²SCAN single point (36 atoms, 72 k-points, spin-polarised, light settings): 4.9 min on 16 vCPUs (AMD EPYC).", "Our DFT code, r²SCAN single point with band energies (36 atoms, 150 k-points, bands at 189 k-points, spin-polarised): 6.4 min on 16 vCPUs (AMD EPYC).", "Our DFT code, r²SCAN single point with density of states (36 atoms, 36 k-points, 288-point k-mesh for the density of states, spin-polarised): 5.5 min on 16 vCPUs (Intel Xeon).", "Our DFT code, r²SCAN+SOC single point with density of states (36 atoms, 36 k-points, 288-point k-mesh for the density of states): 9.7 min on 16 vCPUs (AMD EPYC).", "Together these used 14 vCPU-hours."]}}